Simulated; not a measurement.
{"formula": "Au3ZnGa", "space_group": "P2_1/m", "property": "relaxed structure and formation energy", "method": {"name": "r²SCAN", "program": "dft", "known_error": "On alloys and other crystals with few anions or none in our tests, it missed measured formation enthalpies by 0.05 eV per atom and volumes by 1.5% on average. Its competing phases and elements may have used any of our builds. Put on one zero, their energies agreed within 0.13 meV per atom in nine of ten, but about one magnetic run in fifty ended in another state."}, "notes": ["The values with spin–orbit coupling rest on a further run, with no atom moved. All the others leave it out.", "The hull is built from a list of measured and predicted phases of these elements, in the same method. Most of those were relaxed by a learned potential and then loosely by DFT, which in a few left the potential's cell as it was.", "In our tests the cohesive energies of 22 transition metals missed by 0.4 eV per atom on average, and a compound carries its elements' errors in proportion.", "The states at the Fermi level are averaged over about 0.1 eV.", "A label such as Au1 counts that element's sites, in the structure's order.", "The formation energy is relative to fcc Au, hcp Zn and α-Ga.", "Our list of phases has no other structure of this formula, so none was compared."], "structure": {"cell": {"a": 5.637, "b": 4.275, "c": 7.338, "beta": 101.28}, "sites": [["Au", "2e", 0.093, 0.25, 0.4019], ["Au", "2e", 0.5698, 0.25, 0.6344], ["Au", "2e", 0.8187, 0.25, 0.0217], ["Zn", "2e", 0.1397, 0.25, 0.7628], ["Ga", "2e", 0.4231, 0.25, 0.1599]], "relaxed_in": "r²SCAN", "before_relaxation": {"source": "a calculated one from the Alexandria database", "space_group": "P2_1/m", "cell": {"a": 5.272, "b": 4.56, "c": 7.565, "beta": 105.25}, "sites": [["Au", "2e", 0.0358, 0.25, 0.3953], ["Au", "2e", 0.5921, 0.25, 0.6213], ["Au", "2e", 0.7969, 0.25, 0.0099], ["Zn", "2e", 0.1615, 0.25, 0.7784], ["Ga", "2e", 0.423, 0.25, 0.1958]]}}, "values": {"formation_energy_eV_per_atom": -0.15, "energy_above_hull_meV_per_atom": 44, "cohesive_energy_eV_per_atom": 3.07, "band_gap_eV": 0.0, "states_at_fermi_level_per_eV_per_atom": 0.24, "unenhanced_sommerfeld_coefficient_mJ_per_K2_per_mol_of_atoms": 0.58, "density_g_per_cm3": 13.9, "volume_Å3_per_atom": 17.34, "magnetic_order": "none", "formation_energy_with_spin_orbit_eV_per_atom": -0.159, "band_gap_with_spin_orbit_eV": 0.0, "states_at_fermi_level_with_spin_orbit_per_eV_per_atom": 0.25, "dimensions_of_bonding": 3, "is_polar": false, "nearest_neighbours_Å": {"Au–Ga": 2.61, "Au–Zn": 2.61}, "neighbours": {"Au1": "3 Zn (1 at 2.61 and 2 at 2.67 Å), 1 Ga at 2.81 Å and 6 Au (3 at 2.89 and 3 at 2.91 Å)", "Au2": "2 Ga at 2.61 Å, 2 Zn at 2.77 and 3.17 Å and 6 Au (1 at 2.89 and 5 at 2.91 Å)", "Au3": "3 Ga (1 at 2.62 and 2 at 2.74 Å), 3 Zn (2 at 2.64 and 1 at 2.87 Å) and 4 Au (2 at 2.91 and 2 at 3.02 Å)", "Zn": "8 Au at 2.61 to 3.17 Å and 3 Ga (1 at 3.04 and 2 at 3.23 Å)", "Ga": "6 Au at 2.61 to 2.81 Å and 3 Zn (1 at 3.04 and 2 at 3.23 Å)"}, "shortest_distances_of_other_pairs_Å": {"Ga–Ga": 3.41}, "lowest_mixture_of_other_formulas": [{"formula": "AuGa", "space_group": "Pnma", "share_of_atoms": 0.4, "formation_energy_eV_per_atom": -0.219, "structure_is_from": "the Materials Project"}, {"formula": "Au5Zn3", "space_group": "Ibam", "share_of_atoms": 0.4, "formation_energy_eV_per_atom": -0.192, "structure_is_from": "the Materials Project"}, {"formula": "Au3Zn", "space_group": "Cmce", "share_of_atoms": 0.2, "formation_energy_eV_per_atom": -0.149, "structure_is_from": "the Materials Project"}], "energy_above_that_mixture_meV_per_atom": 44}, "notes_on_the_results": {"notes": ["DFT reaches this structure both by itself and after a learned potential has taken the relaxation's first steps. No distortion of lower symmetry was looked for, except any that an order of spins or orbitals brings, so the crystal may be unstable against one.", "No lower state came from starting with parallel spins."]}, "run_times": {"relaxation_and_ground_state": ["The learned potential PET-MAD, first guess at the structure, which DFT may not use (10 atoms): 22 s on 4 vCPUs (AMD EPYC).", "r²SCAN single point, 3 runs (10 atoms): from 13 s (48 k-points, spin-polarised) to 16 s (60 k-points, spin-polarised) on 4 vCPUs (AMD EPYC), summing to 42 s.", "r²SCAN single point, 3 runs (10 atoms): from 8 s (200 k-points, spin-polarised, light settings) to 12 s (480 k-points) on 16 vCPUs (AMD EPYC), summing to 29 s.", "r²SCAN relaxation, 5 runs (10 atoms): from 9 s (80 k-points, 6 steps) to 22 s (480 k-points, 5 steps) on 16 vCPUs (AMD EPYC), summing to 78 s.", "r²SCAN single point with band energies (10 atoms, 240 k-points, bands at 366 k-points): 14 s on 16 vCPUs (AMD EPYC).", "r²SCAN single point with density of states (10 atoms, 120 k-points, 960-point k-mesh for the density of states): 17 s on 16 vCPUs (AMD EPYC).", "r²SCAN+SOC single point with density of states (10 atoms, 120 k-points, 960-point k-mesh for the density of states): 42 s on 16 vCPUs (AMD EPYC).", "Together these used 52 vCPU-minutes."]}}